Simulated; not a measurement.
{"formula": "EuB6", "space_group": "Pm-3m", "property": "the elastic constants, and the bulk, shear and Young's moduli", "method": {"name": "small strains, starting from the crystal as relaxed in PBE", "program": "our DFT code", "run_in": "PBE", "as_run": ["Our DFT code strained the relaxed crystal, in PBE."], "in_general": "The cell is strained slightly along each independent direction, its atoms are relaxed, and the elastic constants are read from the stresses, in the ground state's own method and magnetic order. The moduli are Hill's means for a dense polycrystal at 0 K. They say how a perfect crystal gives at first, and nothing of when it yields or breaks. Our DFT code, VASP or ABINIT gives the forces and stresses, and our own scripts fit the constants to them. Outside our DFT code they also relax the atoms, and they correct VASP's stress for its cutoff."}, "notes": ["Our DFT code strained the relaxed crystal, in PBE."], "caution": "Some of these results are doubtful; see the notes after them.", "values": {"bulk_modulus_in_GPa": 153, "shear_modulus_in_GPa": 106, "Young's_modulus_in_GPa": 258}, "structure": {"cell": {"a": 4.155}, "sites": [["Eu", "1a", 0, 0, 0], ["B", "6f", 0.2011, 0.5, 0.5]], "relaxed_in": "PBE", "starting_structure": "a measured one from the Crystallography Open Database"}, "notes_on_the_results": {"notes": ["Elastic constants in GPa (atoms relaxed under strains of about 2%): C₁₁ = 436, C₁₂ = 11.4, C₄₄ = 63.6.", "A polycrystal, by Hill's mean: bulk modulus 153 GPa, shear modulus 106 GPa, Young's modulus 258 GPa, Poisson's ratio 0.22. The crystal is so anisotropic that the mean is only a rough guide, since Reuss's and Voigt's bounds put the shear modulus between 88.3 and 123 GPa."]}, "run_times": {"this_calculation": ["Our DFT code, PBE relaxation in a fixed cell for the elastic constants, 3 runs (7 atoms, 16×16×16 k-mesh, spin-polarised): from 14 s (3 steps) to 60 s (5 steps) on 16 vCPUs (AMD EPYC), summing to 1.9 min."]}}